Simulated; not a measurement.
{"fragment": "CH3NC(CH3)NCH2", "formula": "C4H8N2", "face": "θ-CuAl₂(001)", "about": "Part of a network of reactions for the thermal atomic layer deposition of CuAl2 on itself. The slab was cut from the crystal at rev-vdW-DF2's lattice (a = 6.044, c = 4.870 Å), and is 7.1 Å thick, with its lowest 55% of atoms held and Al outermost. In rev-vdW-DF2 it had the lowest surface energy of 29 endings of 9 low-index faces that aren't polar, each in its smallest cell, at chemical potentials midway between those of the film's equilibria with its two neighbouring solids. In rev-vdW-DF2's tests of this slab with Cl, CO and an adatom, a finer k-mesh than the energies' moved an energy of adsorption by up to 0.07 eV (5.8%), a wider cell (where the site was the same) by 0.02 eV (1.8%), and more held layers by 0.10 eV (8.0%), where the percentages are of those energies' mean size. The film is taken to be this form of the crystal, though it may grow in another, or be amorphous.", "method": "Plane-wave PAW DFT. rev-vdW-DF2 made the structures and vibrations, from starts that learned potentials proposed, and r²SCAN+rVV10, optB88-vdW and RPBE are single points on those structures. optB88-vdW is close kin to rev-vdW-DF2, so their agreement shows little, and RPBE has no dispersion, so it binds large fragments too weakly. A star marks what is adsorbed. Each fragment is alone in its cell on a clean face, where a film that grows is crowded and rough. Energies are electronic, with no zero-point energy unless they say so. The slab is Al64Cu24, with its lowest 48 atoms held, in a cell of 1.46 nm² by 25 Å, with a dipole correction. Its k-mesh is 3×3 for structures and 3×3 for energies, which are extrapolated from a Gaussian smearing of 0.2 eV. Each energy had a search for lower electronic states. rev-vdW-DF2's also tested for a magnet, and the other methods have spin only where it found one. Free molecules and solids were relaxed in rev-vdW-DF2 too, in cells and meshes of their own, and each method has one cutoff for them and the slab. Atoms count as bonded within 1.22 times the sum of their covalent radii plus 0.1 Å, and hollows of different stacking aren't told apart. Wavenumbers are with the slab held still, so by the reduced mass the stretch of a bond to one of its atoms is too low, by up to about half where that atom is much the lighter.", "search": "The learned potential PET-MAD relaxed 112 starts, which were made by docking it at random sites. It then tried 96 changes to the lowest. Another learned potential relaxed 144 more starts. DFT relaxed 3 of the proposed structures.", "known_errors": ["Against 9 binding energies of H, O and small molecules on Ru, Rh and Ir, derived from measurements, the mean absolute error was 0.33 eV (29% of the mean size) in rev-vdW-DF2, 0.49 (43%) in r²SCAN+rVV10, 0.33 (29%) in optB88-vdW and 0.29 (25%) in RPBE. In rev-vdW-DF2, all of them were too strong. RPBE's error is mostly that of NH₃ and two alkanes, which it binds too weakly or not at all. In rev-vdW-DF2, 7 differences between them of over 0.2 eV (0.61 on average) were 25% off, and 100% had the right sign. So rev-vdW-DF2 missed our pass mark (0.2 eV and 25%, with differences under 50% off and 85% right in sign). Trends between faces are barely tested. No measured case had a halogen, a precursor or a large ligand, or was on Mo or a compound.", "A random 75 early fragments were searched again, about three times as hard and from another seed. In rev-vdW-DF2 that found a state over 0.1 eV lower (3% of a mean formation energy) in 6 of them, by at most 0.8 eV. The larger ones among them had had about 50 to 65 starts on PET-MAD, where later ones have 112."], "adsorption_energy_eV": {"reaction": "CH3NC(CH3)NCH2(g) → CH3NC(CH3)NCH2*", "rev-vdW-DF2": -3.48, "r²SCAN+rVV10": -3.81, "optB88-vdW": -3.56, "RPBE": -2.29, "range": "1.52 eV, 46% of their mean size (0.33 eV without RPBE)", "signs": "agree"}, "formation_energy_eV": {"reaction": "4 CH4(g) + 2 NH3(g) → CH3NC(CH3)NCH2* + 7 H2(g)", "rev-vdW-DF2": 2.66, "r²SCAN+rVV10": 3.11, "optB88-vdW": 2.47, "RPBE": 4.49, "range": "2.02 eV, 63% of their mean size (0.64 eV without RPBE)", "signs": "agree"}, "desorption": {"about": "Whole, by detailed balance with an ideal gas, assuming that every collision sticks with no barrier, on 15 sites a nm². It may react sooner. The adsorbate's atoms vibrate harmonically on a rigid slab, with imaginary modes and those under 50 cm⁻¹ raised to that, which understates the entropy of what is loosely bound.", "°C": [200, 300, 400], "rev-vdW-DF2_zero_point_change_on_adsorbing_eV": 0.07, "free_energy_of_adsorption_at_10_Pa_eV": {"rev-vdW-DF2": [-1.97, -1.67, -1.37], "r²SCAN+rVV10": [-2.31, -2.0, -1.7], "optB88-vdW": [-2.05, -1.75, -1.45], "RPBE": [-0.79, -0.48, -0.18]}, "log10_rate_constant_per_s": {"rev-vdW-DF2": [-17.0, -10.8, -6.4], "r²SCAN+rVV10": [-20.6, -13.7, -8.9], "optB88-vdW": [-17.9, -11.5, -7.0], "RPBE": [-4.4, -0.4, 2.5], "range": [16.2, 13.3, 11.4], "range_without_RPBE": [3.6, 2.9, 2.5]}}, "in_rev-vdW-DF2": {"bonded": "C to 1 Al; N to 2 Al; N to 1 Al", "bonds_to_the_slab_Å": {"C1–Al(s)": [2.04], "N4–Al(s)": [2.07, 2.1], "N10–Al(s)": [1.98]}, "own_bonds_Å": {"C1–N4": 1.51, "N4–C5": 1.4, "C5–C6": 1.5, "C5–N10": 1.32, "N10–C11": 1.47}, "bader_charge_e": -1.77, "bader_charges_e": {"C1": -0.34, "N4": -1.49, "C5": 0.95, "C6": 0.02, "N10": -1.36, "C11": 0.31}, "work_function_eV": {"clean": 4.06, "with_it": 3.22}, "largest_move_of_a_slab_atom_Å": 0.28, "wavenumbers_cm-1": "42 59 82 156 165 199 237 242 267 327 392 483 561 562 634 669 805 911 989 1000 1078 1083 1124 1132 1158 1273 1350 1378 1399 1414 1422 1446 1450 1526 2897 2921 2943 2954 2986 3002 3031 3071", "poses_and_their_eV_above_it_on_the_structures_mesh": [["C to 1 Al; N to 2 Al; N to 1 Al", 0.0], ["C to 1 Al (×2); N to 2 Al; N to 1 Al", 0.41]], "structure_Å": "C1 0.00 0.00 1.87; H2 -0.48 0.75 2.52; H3 0.80 -0.49 2.44; N4 -1.01 -1.02 1.43; C5 -1.73 -1.70 2.42; C6 -1.44 -1.41 3.86; H7 -2.02 -0.53 4.19; H8 -0.38 -1.16 4.00; H9 -1.70 -2.25 4.50; N10 -2.67 -2.55 2.06; C11 -3.48 -3.18 3.11; H12 -2.90 -3.91 3.69; H13 -4.30 -3.72 2.62; H14 -3.92 -2.43 3.79; Al(s) 0.83 0.89 0.24; Al(s) -0.12 -2.13 -0.07; Al(s) -2.15 -0.09 -0.08; Al(s) -3.13 -3.08 0.21"}, "run_times": ["a search for a fragment's poses with the learned potential PET-MAD (102 atoms): 779 s on 16 vCPUs (AMD EPYC).", "relaxations with a learned potential, and not DFT (102 atoms): 28 s on one shared H100.", "rev-vdW-DF2 relaxation of a slab, 4 runs (88 to 102 atoms): 45 to 521 s each on 16 vCPUs (AMD EPYC).", "rev-vdW-DF2 single point on a slab, with a search for lower electronic states, 3 runs (88 to 102 atoms): 29 to 375 s each on 16 vCPUs (AMD EPYC).", "r²SCAN+rVV10 single point on a slab, with a search for lower electronic states, 2 runs (88 to 102 atoms): 112 to 198 s each on 16 vCPUs (AMD EPYC).", "optB88-vdW single point on a slab, with a search for lower electronic states, 2 runs (88 to 102 atoms): 32 to 84 s each on 16 vCPUs (AMD EPYC).", "RPBE single point on a slab, with a search for lower electronic states, 2 runs (88 to 102 atoms): 34 to 42 s each on 16 vCPUs (AMD EPYC).", "rev-vdW-DF2 force constants of an adsorbate by finite differences in the DFT code, 3 runs (102 atoms): 704 to 883 s each on 16 vCPUs (AMD EPYC)."]}